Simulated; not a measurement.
{"formula": "CsPtHCl6", "space_group": "P1", "property": "spin–orbit splittings at the band edges", "method": {"name": "r²SCAN with spin–orbit coupling", "program": "dft", "known_error": "In our tests on 11 semiconductors with no atom heavier than tellurium, r²SCAN's split-off energies were typically 5% under the measured ones (in Carrier and Wei, arXiv:cond-mat/0403409), while its gaps are usually too narrow, and its spin splittings have had only one test against measurement (Sakano et al., arXiv:1205.3005)."}, "notes": ["The bands, and so the gap, were made self-consistent with spin–orbit coupling, with no atom moved.", "Coordinates of k are in the reciprocal axes of the conventional cell.", "The remaining notes are on the crystal's structure and ground state.", "In our tests on compounds of Rh, Ir, Pd, Pt or Au with oxygen or a halogen, the gap in r²SCAN+rVV10 was typically 30 to 50% narrower than HSE06's, which may itself be too wide."], "caution": "The crystal's structure or ground state is in some doubt; see the notes after the results.", "structure": {"cell": {"a": 5.982, "b": 6.616, "c": 7.221, "alpha": 105.27, "beta": 92.04, "gamma": 116.04}, "sites": [["Cs", "1a", 0, 0, 0], ["Pt", "1a", 0.7444, 0.2049, 0.5426], ["H", "1a", 0.2668, 0.2269, 0.5493], ["Cl", "1a", 0.5178, 0.4214, 0.5796], ["Cl", "1a", 0.4711, 0.9368, 0.2527], ["Cl", "1a", 0.4902, 0.9721, 0.7208], ["Cl", "1a", 0.9967, 0.4444, 0.3699], ["Cl", "1a", 1.023, 0.4662, 0.8328], ["Cl", "1a", 0.9704, 0.9929, 0.5019]], "relaxed_in": "r²SCAN+rVV10", "starting_structure": "a calculated one from the Alexandria database"}, "values": {"r²SCAN_gap_without_the_coupling_eV": 1.72, "r²SCAN_gap_with_the_coupling_eV": 1.71, "valence_top_at": "near k = (0.21, 0.29, −0.46)", "conduction_bottom_at": "zone-boundary point k = (0.5, −0.5, 0)", "valence_spin_splitting_meV": 32, "conduction_spin_splitting_meV": 0, "conduction_spin_splitting_coefficient_α_eV_Å": "under 0.05"}, "ground_state": {"method": "r²SCAN+rVV10", "program": "dft", "energy_above_hull_meV_per_atom": 55, "magnetic_order": "none"}, "notes_on_the_results": {"notes": ["Without the coupling, neither edge is a threefold level that lies clear of the other bands, so no split-off energy is given.", "Spins at the valence edge: the band's two branches lie 32 meV apart, with their spins along [1 1 1]. The edge is a valley away from the k-points at which time reversal makes them meet, so it has no linear coefficient. Of such points the band comes nearest to the edge at the zone-boundary point k = (0, 0.5, −0.5), 19 meV lower, near which its branches part by 2αk, with α of 0.09 eV Å along [3 −2 1], 0.07 roughly along [2 1 −2], and next to nothing at right angles to both.", "Spins at the conduction edge: the band's two branches lie within 1 meV of each other. Near the zone-boundary point k = (0.5, −0.5, 0) they have no splitting that is linear in k, or one with a coefficient under 0.05 eV Å. The fit gives about 0.027, which is too small to be resolved here.", "The remaining notes are on the crystal's structure and ground state.", "The crystal's relaxation moved far from the starting structure.", "Started from a learned potential's guess instead, DFT relaxes the crystal into another form, with space group Cm and 27.07 Å³ per atom, which is 9 meV per atom lower, and which the energy above the hull doesn't count."]}, "run_times": {"this_property": ["r²SCAN single point (9 atoms, 48 k-points): 14 s on 4 vCPUs (Intel Xeon).", "r²SCAN single point (9 atoms, 180 k-points): 11 s on 16 vCPUs (Intel Xeon).", "r²SCAN single point with band energies (9 atoms, 48 k-points, bands at 180 k-points): 10 s on 16 vCPUs (Intel Xeon).", "r²SCAN single point with band energies, 2 runs (9 atoms, 48 k-points): 19 s (bands at 30 k-points) and 45 s (bands at 67 k-points) on 4 vCPUs (Intel Xeon).", "r²SCAN+SOC single point with band energies (9 atoms, 48 k-points, with a search for the band edges over many further k-points): 17 s on 16 vCPUs (AMD EPYC).", "Together these used 15 vCPU-minutes."]}}